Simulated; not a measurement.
{"formula": "La6Zn7", "space_group": "R-3m", "property": "plasma frequency and Fermi velocity", "method": {"name": "r²SCAN", "program": "The DFT code and BoltzTraP2 26.3.1", "known_error": "In our tests on 28 metals, its plasma frequencies missed the measured ones by 13% in the median and were mostly too high, most of all in the magnets Fe and FeSn, at 1.7 and 2.6 times the measured."}, "notes": ["BoltzTraP2 interpolated the bands from 1404 irreducible k-points. The sums over the Fermi surface are at 300 K, without spin–orbit coupling. The plasma frequency is Drude's, unscreened. All electrons are taken to have one mean free path λ, which isn't calculated. Correlations that make electrons heavier are left out."], "structure": {"cell": {"a": 5.826, "c": 31.828}, "sites": [["La", "6c", 0, 0, 0.1716], ["La", "6c", 0, 0, 0.3439], ["La", "6c", 0, 0, 0.4436], ["Zn", "3a", 0, 0, 0], ["Zn", "18h", 0.1547, 0.8453, 0.9296]], "relaxed_in": "r²SCAN", "starting_structure": "a calculated one from the Alexandria database"}, "values": {"plasma_frequency_eV": 3.01, "rms_fermi_velocity_1e5_m_per_s": 3.08, "resistivity_times_mean_free_path_1e-16_ohm_m2": 18.3, "lowest_plasma_frequency_eV": 2.88, "highest_plasma_frequency_eV": 3.07, "resistivity_times_mean_free_path_along_best_axis_1e-16_ohm_m2": 18.3, "resistivity_times_mean_free_path_along_worst_axis_1e-16_ohm_m2": 18.4}, "ground_state": {"method": "r²SCAN", "program": "dft", "energy_above_hull_meV_per_atom": 95, "magnetic_order": "none"}, "notes_on_the_results": {"notes": ["The plasma frequency is 3.07 eV in the ab plane and 2.88 along c, with a root mean square of 3.01. On their own k-mesh, these sums have 0.87 states per eV and atom at the Fermi level.", "The resistivity times λ is 18.3 × 10⁻¹⁶ Ω m² in the ab plane and 18.4 along c, with a harmonic mean of 18.3."]}, "run_times": {"this_property": ["r²SCAN single point with band energies, 9 runs (13 atoms, 196 k-points): from 10 s (bands at 35 k-points) to 81 s (bands at 1,404 k-points) on 16 vCPUs (AMD EPYC), summing to 5.2 min.", "BoltzTraP2, band interpolation and Boltzmann transport, 5 runs (13 atoms, 10 bands): from 3 s (35 irreducible k-points) to 16 s (1,404 irreducible k-points) on 4 vCPUs (AMD EPYC), summing to 33 s.", "Together these used 86 vCPU-minutes."]}}